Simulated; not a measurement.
{"formula": "CaIr2Ga9", "space_group": "P6/mmm", "property": "electric field gradients and quadrupole couplings", "method": {"name": "r²SCAN", "program": "dft", "known_error": "These runs use's own PAW data, which differ from the ground state's."}, "notes": ["The gradients are for atoms at rest. Vzz is the tensor's principal value of largest size. A coupling is the size of eQVzz/h, for the isotope's tabulated quadrupole moment Q (Stone, IAEA, INDC(NDS)-0833, 2021). A site's number counts its element's sites in the structure's order.", "Spin–orbit coupling is left out, which can move the gradients at and beside Ir. In our tests it moved some heavy elements' by next to nothing, and Bi's in Bi₂Se₃ by over half."], "caution": "Some of these results are doubtful; see the notes after them.", "structure": {"cell": {"a": 8.129, "c": 3.835}, "sites": [["Ca", "1a", 0, 0, 0], ["Ir", "2c", "1/3", "2/3", 0], ["Ga", "3f", 0.5, 0, 0], ["Ga", "6m", 0.1997, 0.3994, 0.5]], "relaxed_in": "r²SCAN", "starting_structure": "a calculated one from the Alexandria database"}, "values": {"sites": {"Ca": {"Vzz_1e21_V_per_m2": -0.49, "asymmetry": 0.0, "isotope": "43Ca", "quadrupole_coupling_size_MHz": 0.479, "highest_NQR_line_MHz": 0.103}, "Ir": {"Vzz_1e21_V_per_m2": 4.61, "asymmetry": 0.0, "Vzz_axis": "along c", "isotope": "191Ir", "quadrupole_coupling_size_MHz": 91.0, "highest_NQR_line_MHz": 45.5}, "Ga1": {"Vzz_1e21_V_per_m2": -22.1, "asymmetry": 0.27, "isotope": "69Ga", "quadrupole_coupling_size_MHz": 91.2, "highest_NQR_line_MHz": 46.2}, "Ga2": {"Vzz_1e21_V_per_m2": -1.5, "asymmetry": 0.9, "isotope": "69Ga", "quadrupole_coupling_size_MHz": 6.18, "highest_NQR_line_MHz": 3.48}}}, "ground_state": {"method": "r²SCAN", "program": "dft", "energy_above_hull_meV_per_atom": 53, "magnetic_order": "none"}, "notes_on_the_results": {"notes": ["At Ir, a coarser mesh of k-points changes the gradient by 9%.", "By Löwdin's projections in the DFT code, Ir's d orbitals hold 8.08 electrons, and dxy + dx²−y² − (dxz + dyz)/2 − dz² is −0.16, with z along the axis of Vzz. These counts move charge from anions to cations, so they compare only between sites with like neighbours, and to about 0.03 electron. A positive imbalance makes Vzz more positive, but uneven p orbitals, which aren't counted, often outweigh it.", "The gradient at Ir is less sure than the known error says.", "At Ca, Ga1 and Ga2, a coarser mesh of k-points may change the gradient by up to a quarter, or by 0.04 × 10²¹ V/m² where it is small.", "Where the asymmetry is near 1, Vzz's sign and axis say little."]}, "run_times": {"this_property": ["r²SCAN single point with electric field gradients (12 atoms, 1,088 k-points): 43 s on 4 vCPUs (Intel Xeon).", "r²SCAN single point with electric field gradients on a coarser k-mesh as a check (12 atoms, 468 k-points): 13 s on 4 vCPUs (Intel Xeon).", "r²SCAN single point (12 atoms, 468 k-points): 45 s on 4 vCPUs (Intel Xeon).", "Together these used 6.7 vCPU-minutes."]}}